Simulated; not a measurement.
{"material": "amorphous SiO₂/largely crystalline HfO₂ with an oxide layer of 75% Zr and 25% Ca", "family": "dipole layers between amorphous silica and largely crystalline hafnia", "design": {"dopant": "Zr", "codopant": "Ca", "share": 25}, "added_cations_1e14_per_cm2": {"Ca": 1.81, "Zr": 5.44}, "method": "Learned potentials made this structure. NEP89 quenched the two films, and PET-MAD relaxed them, and then, with every mass set to 25 u, melted the middle of the stack at 5000 K, held it at 3200 K for 4.5 ps, cooled it to 1400 K in 9 ps and then to 100 K, and relaxed it. r²SCAN at 500 eV (PAW, Γ point, dipole correction) then relaxed it for up to 12 steps, towards 0.12 eV/Å. Atoms tagged 0 stayed where the potentials put them, and those tagged 2 moved as one body. The undoped stacks' and crystalline oxides' values were calculated beforehand in the DFT code, with the same PAW files. A threshold shift is the vacuum step of a blank, which is the same stack with a layer of HfO₂, less this stack's.", "check_against_measurements": "This method missed its check: for six elements, differences between mean shifts were 0.32 V off, where 0.25 was allowed and predicting no change gives 0.44. That supports a large change's direction, and not its size. The other quantities are unchecked. No measured shift was compared for Ca. No measured shift was compared for Zr.", "limits": "There is no silicon channel, gate metal or fixed charge, and the layer was put at the interface by hand. The potentials have no explicit long-range electrostatics. PET-MAD's energies favour large dipoles more than r²SCAN's do, so it probably exaggerates differences between layers. The slab's free faces can set its gap. The melt's height is fixed by an assumed volume for each oxide, which the added thickness mostly repeats.", "note": "This is one small glass. Its step scatters from glass to glass by 0.6 to 1.2 V, depending on the layer, so only the mean of many is a prediction. A state's shares are as the DFT code divides it among the atoms, and another division would give other shares.", "zero_of_the_shifts": "The blank only adds HfO₂ to HfO₂, which should shift nothing, yet its vacuum step lies 0.26 ± 0.05 V from that of the stack with no layer, for an unknown cause. So the zero of these shifts is unsure by about that much, and those from the blank were mostly more negative than the measured ones.", "threshold_shift_of_all_cells_V": {"mean": -0.308, "standard_error": 0.065, "cells": 126, "mean_from_the_stack_with_no_layer": -0.053}, "r2SCAN": {"vacuum_step_hafnia_less_silica_eV": -1.067, "slab_gap_eV": 4.171, "highest_filled_state_shares": {"Si": 0.0, "O": 0.95, "Hf": 0.05, "Ca": 0.0, "Zr": 0.0}, "lowest_empty_state_shares": {"Si": 0.01, "O": 0.36, "Hf": 0.15, "Ca": 0.01, "Zr": 0.47}, "threshold_shift_V": -0.2, "largest_force_left_eV_per_angstrom": 0.076, "dopants": {"Ca": {"effective_coordination_number": 5.74, "oxygen_bond_angstrom": 2.411, "share_of_its_oxygens_on_Si": 0.46, "share_of_its_oxygens_on_Hf": 0.46}, "Zr": {"effective_coordination_number": 5.15, "oxygen_bond_angstrom": 2.066, "share_of_its_oxygens_on_Si": 0.5, "share_of_its_oxygens_on_Hf": 0.5}}, "Si_O_Si_bridges": 41, "oxygens_on_one_Si": 14, "O_O_bonds": 0}, "structure_from_the_learned_potentials": {"cell_angstrom": [10.5, 10.5, 29.0], "elements": "Si O Si O O O O O O Si O O Si O O O Si O O O Si O O O Si O O O O O Si O Si Si Si Si Si Si O O O O O Si Si O O O Si O O Si O Si Si O O Si O Si O O O O Si O O O O O Si O O O O Hf O O O O Hf O O Hf O Hf Hf O O O O O Hf O Hf O Hf O Hf Hf Hf O Hf O Hf O Hf O Hf O O Hf O O Hf O Hf O O O O O O Hf Hf Hf Hf O O O O Hf O O O O O O O O O Hf O O Ca Zr O O O Zr Ca O O Zr O O O Zr O O O Zr O Zr O O", "tags": "1101011001111011100000001111101011110001110010010010100110011011100100011222211212221212111121121112121222112221121122111211122112222222111122121111111111111111111111", "positions_angstrom": [[8.879, 4.25, 12.604], [6.253, 1.07, 11.846], [9.562, 9.841, 6.493], [10.368, 10.018, 13.978], [8.583, 8.67, 5.885], [10.064, 3.692, 11.682], [2.186, 3.379, 12.256], [3.155, 3.699, 8.048], [9.185, 4.072, 5.788], [2.533, 6.35, 10.709], [3.237, 10.19, 10.355], [2.665, 1.062, 13.885], [6.483, 8.27, 9.523], [2.905, 9.26, 7.781], [2.387, 7.783, 9.967], [6.075, 3.18, 10.302], [3.356, 8.944, 9.31], [1.441, 1.63, 7.484], [7.373, 2.01, 5.968], [2.531, 6.176, 7.498], [7.741, 3.559, 6.419], [5.068, 5.57, 7.778], [2.299, 7.861, 5.558], [6.284, 1.317, 8.239], [9.881, 0.556, 12.84], [1.313, 2.968, 9.798], [7.004, 9.651, 10.163], [7.347, 7.798, 13.174], [6.103, 8.623, 15.417], [8.574, 0.166, 7.51], [7.285, 7.665, 14.786], [7.752, 3.458, 8.075], [4.478, 8.297, 15.528], [7.033, 2.464, 9.157], [2.686, 7.403, 13.445], [6.144, 2.698, 11.884], [7.122, 0.737, 6.983], [2.515, 6.272, 5.881], [0.587, 4.054, 7.504], [0.551, 0.68, 11.712], [1.849, 6.66, 14.58], [3.648, 5.511, 9.9], [2.121, 0.061, 5.58], [1.067, 1.28, 5.915], [7.116, 6.568, 12.102], [4.037, 5.784, 5.404], [10.129, 0.573, 5.581], [8.599, 10.425, 12.086], [3.575, 5.255, 8.333], [0.416, 9.106, 7.005], [6.032, 5.612, 12.815], [7.108, 8.424, 6.584], [2.059, 8.768, 12.841], [5.492, 5.781, 6.218], [1.964, 9.177, 6.455], [4.895, 8.405, 9.217], [5.939, 9.363, 18.092], [1.657, 3.068, 8.22], [7.347, 8.009, 8.144], [1.087, 3.848, 11.153], [6.723, 7.118, 10.636], [6.373, 9.893, 6.425], [3.075, 6.453, 12.212], [8.666, 8.127, 15.49], [7.508, 0.39, 11.022], [0.985, 2.749, 5.206], [1.237, 5.369, 5.332], [8.079, 1.602, 10.077], [6.233, 7.219, 5.952], [6.572, 4.59, 5.892], [0.334, 4.105, 5.903], [8.495, 5.709, 11.983], [8.165, 0.75, 15.691], [2.336, 8.269, 21.974], [0.573, 3.336, 23.789], [4.085, 7.155, 22.26], [5.831, 5.749, 21.774], [1.746, 3.988, 15.078], [4.022, 1.679, 19.957], [7.589, 0.529, 23.726], [5.88, 0.284, 19.685], [4.081, 3.34, 23.787], [0.58, 0.526, 23.731], [4.079, 1.904, 22.262], [9.17, 6.847, 18.044], [0.585, 7.152, 22.267], [9.494, 5.642, 19.708], [7.577, 3.338, 23.785], [7.172, 3.245, 16.085], [7.641, 9.662, 19.954], [0.609, 1.621, 20.01], [5.354, 3.982, 18.559], [9.328, 4.488, 23.362], [9.234, 9.431, 17.945], [5.966, 5.566, 19.66], [2.324, 0.492, 21.777], [9.341, 0.373, 19.645], [2.442, 3.878, 17.739], [7.376, 2.888, 18.212], [2.327, 4.487, 23.362], [2.314, 0.026, 19.742], [5.829, 3.02, 21.967], [0.535, 8.103, 18.302], [4.078, 5.779, 23.728], [0.575, 1.902, 22.26], [4.091, 8.587, 23.789], [7.633, 8.175, 18.557], [0.398, 7.052, 20.069], [5.83, 4.489, 23.356], [7.585, 8.588, 23.786], [5.836, 8.272, 21.965], [4.338, 8.086, 18.578], [0.205, 4.182, 19.489], [9.328, 5.748, 21.781], [0.592, 2.842, 18.176], [7.763, 4.486, 19.316], [9.338, 9.74, 23.358], [9.339, 8.27, 21.973], [3.836, 1.969, 16.061], [2.276, 1.158, 18.002], [3.895, 9.738, 15.958], [0.59, 8.585, 23.794], [4.137, 7.844, 14.04], [3.952, 2.589, 18.063], [3.116, 3.098, 14.012], [7.58, 1.904, 22.256], [5.838, 9.737, 23.357], [7.618, 6.919, 20.181], [2.445, 8.724, 18.58], [5.832, 0.495, 21.774], [7.576, 5.781, 23.734], [7.585, 7.155, 22.261], [4.082, 0.529, 23.73], [2.326, 3.016, 21.977], [9.334, 0.495, 21.77], [2.321, 5.744, 21.779], [0.471, 9.657, 19.762], [5.852, 1.497, 17.986], [4.299, 6.77, 20.04], [1.137, 6.473, 17.183], [0.579, 5.777, 23.739], [2.336, 9.738, 23.362], [7.45, 1.737, 20.071], [9.327, 3.022, 21.968], [5.888, 0.525, 15.969], [9.652, 9.92, 15.832], [5.041, 3.037, 13.039], [6.099, 6.846, 18.157], [9.056, 4.42, 14.22], [9.176, 2.595, 15.425], [9.687, 5.935, 15.913], [7.47, 3.353, 12.607], [4.308, 4.595, 15.089], [2.213, 0.506, 15.958], [4.216, 9.632, 19.976], [0.355, 1.437, 16.086], [9.586, 1.953, 13.562], [2.519, 5.483, 16.17], [1.2, 5.437, 10.746], [3.965, 7.205, 16.62], [9.146, 1.812, 18.177], [6.19, 4.509, 14.483], [1.019, 9.394, 16.522], [2.308, 0.027, 12.097], [7.047, 6.147, 15.301], [9.879, 3.889, 16.872]]}, "structure_after_r2SCAN": {"cell_angstrom": [10.5, 10.5, 29.0], "elements": "Si O Si O O O O O O Si O O Si O O O Si O O O Si O O O Si O O O O O Si O Si Si Si Si Si Si O O O O O Si Si O O O Si O O Si O Si Si O O Si O Si O O O O Si O O O O O Si O O O O Hf O O O O Hf O O Hf O Hf Hf O O O O O Hf O Hf O Hf O Hf Hf Hf O Hf O Hf O Hf O Hf O O Hf O O Hf O Hf O O O O O O Hf Hf Hf Hf O O O O Hf O O O O O O O O O Hf O O Ca Zr O O O Zr Ca O O Zr O O O Zr O O O Zr O Zr O O", "tags": "1101011001111011100000001111101011110001110010010010100110011011100100011222211212221212111121121112121222112221121122111211122112222222111122121111111111111111111111", "positions_angstrom": [[8.958, 4.338, 12.475], [6.335, 1.131, 11.888], [9.562, 9.841, 6.493], [10.499, 10.092, 13.81], [8.583, 8.67, 5.885], [10.09, 3.723, 11.535], [2.227, 3.491, 12.196], [3.155, 3.699, 8.048], [9.185, 4.072, 5.788], [2.529, 6.396, 10.665], [3.327, 10.266, 10.285], [2.722, 1.234, 13.772], [6.478, 8.307, 9.498], [2.905, 9.26, 7.781], [2.405, 7.842, 9.958], [6.089, 3.191, 10.287], [3.384, 8.981, 9.295], [1.441, 1.63, 7.484], [7.373, 2.01, 5.968], [2.531, 6.176, 7.498], [7.741, 3.559, 6.419], [5.068, 5.57, 7.778], [2.299, 7.861, 5.558], [6.284, 1.317, 8.239], [9.966, 0.621, 12.69], [1.359, 2.948, 9.789], [6.957, 9.694, 10.163], [7.493, 7.886, 13.031], [6.234, 8.758, 15.218], [8.574, 0.166, 7.51], [7.438, 7.796, 14.645], [7.752, 3.458, 8.075], [4.616, 8.452, 15.33], [7.034, 2.467, 9.144], [2.722, 7.541, 13.364], [6.22, 2.763, 11.872], [7.122, 0.737, 6.983], [2.515, 6.272, 5.881], [0.587, 4.054, 7.504], [0.607, 0.744, 11.534], [1.874, 6.881, 14.542], [3.663, 5.549, 9.893], [2.121, 0.061, 5.58], [1.067, 1.28, 5.915], [7.198, 6.634, 12.01], [4.037, 5.784, 5.404], [10.129, 0.573, 5.581], [8.665, 10.442, 12.009], [3.575, 5.255, 8.333], [0.416, 9.106, 7.005], [6.117, 5.702, 12.743], [7.108, 8.424, 6.584], [2.171, 8.924, 12.742], [5.492, 5.781, 6.218], [1.964, 9.177, 6.455], [4.901, 8.41, 9.169], [6.117, 9.612, 17.876], [1.657, 3.068, 8.22], [7.347, 8.009, 8.144], [1.126, 3.9, 11.083], [6.731, 7.139, 10.566], [6.373, 9.893, 6.425], [3.003, 6.493, 12.186], [8.794, 8.316, 15.353], [7.531, 0.414, 11.003], [0.985, 2.749, 5.206], [1.237, 5.369, 5.332], [8.094, 1.617, 10.048], [6.233, 7.219, 5.952], [6.572, 4.59, 5.892], [0.334, 4.105, 5.903], [8.564, 5.774, 11.826], [8.307, 0.926, 15.525], [2.522, 8.544, 21.759], [0.759, 3.611, 23.574], [4.271, 7.43, 22.046], [6.017, 6.024, 21.56], [1.872, 4.208, 14.988], [4.204, 1.931, 19.75], [7.775, 0.804, 23.511], [6.067, 0.528, 19.475], [4.267, 3.615, 23.572], [0.766, 0.802, 23.517], [4.265, 2.179, 22.048], [9.361, 7.085, 17.832], [0.771, 7.428, 22.052], [9.674, 5.901, 19.501], [7.763, 3.613, 23.57], [7.328, 3.418, 15.908], [7.823, 9.915, 19.732], [0.792, 1.879, 19.791], [5.537, 4.219, 18.374], [9.514, 4.763, 23.147], [9.438, 9.666, 17.767], [6.157, 5.82, 19.45], [2.51, 0.767, 21.562], [9.536, 0.609, 19.438], [2.634, 4.103, 17.595], [7.552, 3.131, 18.043], [2.513, 4.762, 23.148], [2.508, 0.277, 19.549], [6.015, 3.295, 21.752], [0.734, 8.34, 18.132], [4.264, 6.054, 23.514], [0.761, 2.177, 22.045], [4.277, 8.862, 23.574], [7.818, 8.414, 18.332], [0.574, 7.306, 19.882], [6.016, 4.764, 23.142], [7.771, 8.863, 23.572], [6.022, 8.547, 21.751], [4.521, 8.342, 18.388], [0.384, 4.439, 19.293], [9.514, 6.023, 21.567], [0.774, 3.103, 17.998], [7.948, 4.747, 19.114], [9.524, 10.015, 23.143], [9.525, 8.545, 21.759], [3.985, 2.177, 15.853], [2.468, 1.388, 17.802], [4.052, 9.912, 15.714], [0.776, 8.86, 23.58], [4.226, 7.913, 13.884], [4.147, 2.813, 17.859], [3.218, 3.263, 13.946], [7.766, 2.179, 22.041], [6.024, 10.012, 23.142], [7.8, 7.187, 19.961], [2.64, 9.003, 18.367], [6.018, 0.77, 21.56], [7.762, 6.056, 23.519], [7.771, 7.43, 22.047], [4.268, 0.804, 23.516], [2.512, 3.291, 21.762], [9.52, 0.77, 21.556], [2.507, 6.019, 21.564], [0.668, 9.913, 19.583], [6.026, 1.732, 17.77], [4.489, 7.027, 19.834], [1.343, 6.662, 17.124], [0.765, 6.052, 23.524], [2.522, 10.013, 23.148], [7.62, 2.001, 19.86], [9.513, 3.297, 21.754], [6.05, 0.71, 15.761], [9.797, 10.11, 15.668], [5.128, 3.14, 13.008], [6.283, 7.083, 17.944], [9.249, 4.544, 14.059], [9.343, 2.756, 15.266], [9.965, 6.144, 15.676], [7.552, 3.441, 12.552], [4.434, 4.78, 15.025], [2.368, 0.659, 15.806], [4.411, 9.881, 19.785], [0.504, 1.594, 15.883], [9.688, 2.019, 13.416], [2.696, 5.681, 16.083], [1.202, 5.476, 10.625], [4.122, 7.406, 16.471], [9.317, 2.039, 17.971], [6.305, 4.645, 14.43], [1.176, 9.563, 16.318], [2.377, 0.183, 11.994], [7.237, 6.28, 15.168], [10.033, 4.098, 16.686]]}, "run_times": ["melt and quench of 2 cells with the learned potential PET-MAD, 64 runs (166 atoms): 1,982 to 6,646 s each on 4 vCPUs (AMD EPYC, Intel Xeon).", "r²SCAN relaxation, 126 runs (166 atoms): 110 to 870 s each on 16 vCPUs (AMD EPYC, Intel Xeon).", "HSE06 single point, 4 runs (166 atoms): 451 to 991 s each on 16 vCPUs (AMD EPYC, Intel Xeon)."]}